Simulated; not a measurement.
{"formula": "Ag3ZnGa6", "space_group": "P-3m1", "property": "plasma frequency and Fermi velocity", "method": {"name": "r²SCAN", "program": "The DFT code and BoltzTraP2 26.3.1", "known_error": "In our tests on 28 metals, its plasma frequencies missed the measured ones by 13% in the median and were mostly too high, most of all in the magnets Fe and FeSn, at 1.7 and 2.6 times the measured."}, "notes": ["BoltzTraP2 interpolated the bands from 2555 irreducible k-points. The sums over the Fermi surface are at 300 K, without spin–orbit coupling. The plasma frequency is Drude's, unscreened. All electrons are taken to have one mean free path λ, which isn't calculated. Correlations that make electrons heavier are left out."], "values": {"plasma_frequency_eV": 7.23, "rms_fermi_velocity_1e5_m_per_s": 10.8, "resistivity_times_mean_free_path_1e-16_ohm_m2": 10.9, "lowest_plasma_frequency_eV": 5.66, "highest_plasma_frequency_eV": 7.9, "resistivity_times_mean_free_path_along_best_axis_1e-16_ohm_m2": 9.43, "resistivity_times_mean_free_path_along_worst_axis_1e-16_ohm_m2": 15.6}, "structure": {"cell": {"a": 3.033, "c": 21.256}, "sites": [["Ag", "1a", 0, 0, 0], ["Ag", "2c", 0, 0, 0.3019], ["Zn", "1b", 0, 0, 0.5], ["Ga", "2d", "1/3", "2/3", 0.1007], ["Ga", "2d", "1/3", "2/3", 0.4044], ["Ga", "2d", "1/3", "2/3", 0.7991]], "relaxed_in": "r²SCAN", "starting_structure": "a calculated one from the Alexandria database"}, "ground_state": {"method": "r²SCAN", "program": "dft", "energy_above_hull_meV_per_atom": 81, "magnetic_order": "none"}, "notes_on_the_results": {"notes": ["The plasma frequency is 7.90 eV in the ab plane and 5.66 along c, with a root mean square of 7.23. On their own k-mesh, these sums have 0.29 states per eV and atom at the Fermi level.", "The resistivity times λ is 9.43 × 10⁻¹⁶ Ω m² in the ab plane and 15.6 along c, with a harmonic mean of 10.9."]}, "run_times": {"this_property": ["r²SCAN single point with band energies (10 atoms, 338 k-points, bands at 54 k-points): 16 s on 4 vCPUs (AMD EPYC).", "r²SCAN single point with band energies, 11 runs (10 atoms, 338 k-points): from 14 s (bands at 182 k-points) to 26 s (bands at 852 k-points) on 16 vCPUs (AMD EPYC), summing to 3.3 min.", "BoltzTraP2, band interpolation and Boltzmann transport, 5 runs (10 atoms, 10 bands): from 14 s (54 irreducible k-points) to 57 s (2,555 irreducible k-points) on 4 vCPUs (AMD EPYC), summing to 2.1 min.", "Together these used 62 vCPU-minutes."]}}